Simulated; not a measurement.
{"formula": "TbVO4", "space_group": "I4_1/amd", "property": "the elastic constants, and the bulk, shear and Young's moduli", "method": {"name": "small strains, starting from the crystal as relaxed in rVV10", "program": "VASP 6.6.1", "run_in": "rVV10", "as_run": ["VASP strained the relaxed crystal, in rVV10."], "in_general": "The cell is strained slightly along each independent direction, its atoms are relaxed, and the elastic constants are read from the stresses, in the ground state's own method and magnetic order. The moduli are Hill's means for a dense polycrystal at 0 K. They say how a perfect crystal gives at first, and nothing of when it yields or breaks. Our DFT code, VASP or ABINIT gives the forces and stresses, and our own scripts fit the constants to them. Outside our DFT code they also relax the atoms, and they correct VASP's stress for its cutoff.", "caveats": ["Our PAW files hold the 4f electrons of Tb in the core, as those of a trivalent ion, so its 4f moments and levels are left out unless a method treats that shell by name."]}, "notes": ["VASP strained the relaxed crystal, in rVV10."], "caution": "Some of these results are doubtful; see the notes after them.", "values": {"bulk_modulus_in_GPa": 135, "shear_modulus_in_GPa": 49, "Young's_modulus_in_GPa": 131}, "structure": {"origin_choice": 2, "cell": {"a": 7.22, "c": 6.373}, "sites": [["Tb", "4a", 0, 0.75, 0.125], ["V", "4b", 0, 0.25, 0.375], ["O", "16h", 0, 0.0658, 0.2017]], "relaxed_in": "rVV10", "starting_structure": "a measured one from the Crystallography Open Database"}, "notes_on_the_results": {"notes": ["Elastic constants in GPa (atoms relaxed under strains of about 1%, x along a and y in the plane of a and b): C₁₁ = 248, C₁₂ = 47.0, C₁₃ = 84.1, C₃₃ = 300, C₄₄ = 44.3, C₆₆ = 15.7.", "A polycrystal, by Hill's mean: bulk modulus 135 GPa, shear modulus 49.0 GPa, Young's modulus 131 GPa, Poisson's ratio 0.34. The crystal is so anisotropic that the mean is only a rough guide, since Reuss's and Voigt's bounds put the shear modulus between 38.5 and 59.5 GPa."]}, "run_times": {"this_calculation": ["The learned potential PET-OMat, finite-difference Hessian to precondition DFT's relaxation, 4 runs (12 atoms): 12 to 14 s each on 4 vCPUs (AMD EPYC), summing to 54 s.", "VASP, rVV10 relaxation in a fixed cell for the elastic constants, 4 runs (12 atoms, 5×5×5 k-mesh): from 2.6 min to 4.1 min (both of those: 3 steps) on 16 vCPUs, summing to 15 min.", "Together these used 3.9 vCPU-hours."]}}